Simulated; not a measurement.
{"formula": "MgMnPt2", "space_group": "P4/mmm", "property": "Bader charges", "method": {"name": "r²SCAN, with Bader's analysis of the density", "program": "our DFT code", "known_error": "In our tests on over 100 crystals, our DFT code's and VASP's mean charges of an element differed by 0.01 e in the median, and by about 0.3 e at most, in perchlorates, where our DFT code's match a calculation with all the electrons."}, "notes": ["A Bader charge is not an oxidation state: in a salt it's usually smaller, and in an alloy it also counts how the atoms share the space.", "Our own script averages the atoms' charges, and gives any maximum of the density on a bond between two like atoms of a non-metal or metalloid to those atoms.", "Electrons between the atoms, as in an electride, count as an atom's unless the density has a maximum there.", "The values leave out spin–orbit coupling.", "The remaining notes are on the crystal's structure and ground state.", "r²SCAN can give a metal moments that are too large, or that the real one lacks, and can choose the wrong order."], "structure": {"cell": {"a": 4.134, "c": 3.542}, "sites": [["Mg", "1a", 0, 0, 0], ["Mn", "1c", 0.5, 0.5, 0], ["Pt", "2e", 0, 0.5, 0.5]], "relaxed_in": "r²SCAN", "starting_structure": "a calculated one from the Alexandria database"}, "values": {"mean_charges_e": {"Mg": 1.63, "Mn": 0.91, "Pt": -1.27}, "mean_basin_volumes_Å3": {"Mg": 5.0, "Mn": 10.9, "Pt": 22.4}}, "ground_state": {"method": "r²SCAN", "program": "our DFT code", "energy_above_hull_meV_per_atom": 24, "magnetic_order": "antiferromagnetic"}, "run_times": {"this_property": ["Our DFT code, r²SCAN single point with Bader charges (8 atoms, 700 k-points, spin-polarised): 56 s on 4 vCPUs (Intel Xeon)."]}}